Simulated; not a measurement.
{"material": "Pd₂Si on GaN(10-10)", "family": "contacts to nitride semiconductors", "design": {"semiconductor": "GaN", "face": "(10-10)", "contact": "Pd2Si"}, "name": "Pd₂Si on GaN(10-10)", "semiconductor": "GaN", "semiconductor_face": "(10-10)", "contact": "Pd2Si", "contact_structure": "Fe₂P type", "contact_space_group": "P-62m", "spin": "none, so any magnetic order is left out", "terminating_element": null, "segregated_element": null, "method": "Periodic cells of alternating semiconductor and contact, each with two interfaces and its own orientation of the contact, which takes the strain. The learned potential PET-MAD chose each cell's endings and arrangement. Our DFT code then relaxed all but the semiconductor's middle in r²SCAN (PAW, 480 eV). A barrier joins r²SCAN's Fermi level to the bulk's HSE06 band edges through the electrostatic potential in that middle, with spin–orbit coupling in the valence edge. It and the interface energy are means of the cell's two interfaces. The interface energy is against the bulk semiconductor and the strained contact, whose strain energy is the learned potential's, at the chemical potentials given, which are in the middle of any range that is left free, and against the pure element for any added atoms. That with no reservoir has each cell at the potentials that favour it least, of those that the two crystals allow. A relaxation has settled once its forces are under 0.12 eV/Å and the next step promises under 0.03 eV, or once they are under 0.35 eV/Å and two steps have gained under 0.03 eV.", "check_against_measurements": {"summary": "This method failed its comparison with measurements on such contacts. Against published electron barriers of 13 contacts on GaN and AlN, it was 1.16 eV off (root mean square), though studies of n-type and p-type layers differ by more than that among themselves. Within one study, the difference between two contacts was 1.00 eV off, which is worse than the 0.42 eV of predicting none. AlGaN₂, BN, most compounds and interface energies are unchecked. That comparison came before the search was made to favour stoichiometric faces, and a rerun of most of its cases was still worse than predicting none. The calculated gaps of GaN and AlN are 3.15 and 5.61 eV, against a measured 3.43 (Liu et al., MRS Proceedings) and 6.02 (Physical Review B 82, 075208, 2010). So these values are this method's, and aren't known to be a real contact's.", "properties": {}}, "notes": ["every interface is clean and at 0 K; the search lets the outer 3 to 4 Å of each crystal mix, which for a reactive metal can take up most or all of the contact, as that may be only 11 Å thick", "the search is short and can miss the lowest arrangement, and the barriers have no image lowering or band bending", "the k-mesh is shifted to leave out the zone's centre, so states at a band's very edge aren't sampled; a negative barrier means that the Fermi level lies in the band, and its size is rough", "VASP supplied the band edges' small steps from the k-mesh to the true extrema, and the spin–orbit shift", "in choosing the cells, any more or less N than a stoichiometric face has was priced at whichever end of the semiconductor's range of chemical potentials favours it least"], "electron_barrier_eV": 1.04, "hole_barrier_eV": 2.12, "hse06_band_gap_eV": 3.15, "interface_energy_J_per_m2": 1.82, "interface_energy_with_no_reservoir_J_per_m2": 1.9, "values_are": "means over the cells", "cells_without_a_result": 0, "barrier_standard_error_eV": 0.16, "barrier_standard_error_is": "from the 0.27 eV by which such a contact's cells usually scatter", "chemical_potentials_against_the_elements_eV": {"Ga": -0.65, "N": -0.65, "Pd": -0.52, "Si": -1.04}, "cells": [{"contact_face": "(10-10)", "contact_strains_percent": [-1.1, -1.5], "area_angstrom2": 66.2, "formula": "Ga64N64Pd42Si21", "electron_barrier_eV": 1.15, "hole_barrier_eV": 2.01, "interface_energy_J_per_m2": 1.79, "k_mesh": [4, 4, 1], "largest_force_eV_per_angstrom": 0.074, "relaxation_settled": true, "thickest_mixed_layer_angstrom": 0.0, "contact_atoms": 63, "contact_atoms_over_3.6_angstrom_from_the_semiconductors": 45, "structure_from_the_learned_potential": {"lattice_angstrom": [[6.377, 0.0, 0.0], [0.0, 10.388, 0.0], [-0.005, -4.316, 35.851]], "species": ["Pd", "Pd", "Pd", "Si", "Si", "Si", "Pd", "Pd", "Pd", "Pd", "Si", "Pd", "Pd", "Pd", "Pd", "Pd", "Si", "Si", "Ga", "N", "Ga", "N", "N", "N", "Ga", "Ga", "Ga", "Ga", "N", "N", "Ga", "N", "Ga", "N", "N", "Ga", "Ga", "N", "N", "Ga", "N", "Ga", "N", "N", "Ga", "N", "Ga", "N", "Ga", "Ga", "Ga", "N", "Ga", "N", "Ga", "N", "Ga", "N", "Ga", "N", "Ga", "N", "Ga", "N", "Ga", "N", "Ga", "N", "Ga", "N", "Ga", "N", "Ga", "N", "Ga", "N", "Ga", "N", "Ga", "N", "Ga", "N", "Ga", "N", "Ga", "N", "Ga", "N", "Ga", "N", "Ga", "N", "Ga", "N", "Ga", "N", "Ga", "N", "Ga", "N", "Ga", "N", "Ga", "N", "Ga", "N", "Ga", "N", "Ga", "N", "Ga", "N", "Ga", "N", "Ga", "Ga", "N", "Ga", "Ga", "N", "N", "N", "Ga", "N", "Ga", "N", "Ga", "N", "Ga", "N", "N", "Ga", "N", "Ga", "N", "N", "Ga", "Ga", "Ga", "Ga", "N", "N", "N", "Ga", "N", "Ga", "Si", "Si", "Pd", "Pd", "Pd", "Pd", "Pd", "Si", "Pd", "Pd", "Pd", "Pd", "Si", "Si", "Si", "Pd", "Pd", "Pd", "Pd", "Pd", "Pd", "Si", "Si", "Si", "Pd", "Pd", "Pd", "Pd", "Pd", "Pd", "Pd", "Pd", "Pd", "Si", "Si", "Si", "Pd", "Pd", "Pd", "Si", "Si", "Si", "Pd", "Pd", "Pd"], "cartesian_positions_angstrom": [[2.575, 0.306, -14.671], [2.816, 7.182, -14.514], [2.846, 3.896, -14.382], [4.745, 8.713, -14.143], [4.691, 2.242, -14.109], [4.672, 5.607, -13.994], [0.668, 2.276, -13.702], [0.608, 5.559, -13.626], [0.684, 8.697, -13.675], [5.318, 0.296, -12.784], [1.336, 0.309, -12.535], [3.18, 9.044, -12.392], [3.145, 1.904, -12.322], [5.222, 3.887, -12.274], [2.882, 5.674, -12.131], [5.31, 7.164, -12.005], [1.459, 3.673, -11.956], [1.394, 7.508, -11.707], [4.781, 10.334, -10.244], [1.551, 3.31, -10.186], [1.585, 10.362, -10.135], [4.79, 8.387, -10.119], [1.576, 8.331, -10.116], [4.779, 3.297, -10.101], [4.775, 5.226, -10.078], [1.635, 5.293, -9.942], [3.203, 2.597, -9.279], [6.333, 2.587, -9.262], [3.19, 0.625, -9.248], [6.357, 0.625, -9.241], [3.234, 7.792, -9.178], [6.374, 5.845, -9.136], [6.323, 7.79, -9.136], [3.232, 5.856, -9.076], [3.176, 3.215, -7.399], [3.191, 10.398, -7.374], [6.368, 10.396, -7.368], [0.006, 3.213, -7.39], [3.185, 8.443, -7.351], [6.375, 5.164, -7.307], [6.377, 8.442, -7.328], [3.204, 5.165, -7.278], [1.591, 0.634, -6.456], [4.779, 0.64, -6.449], [4.78, 2.59, -6.46], [1.594, 5.829, -6.419], [1.593, 2.584, -6.452], [4.794, 5.833, -6.406], [1.598, 7.789, -6.427], [4.777, 7.795, -6.42], [4.782, 0.005, -4.597], [4.781, 8.438, -4.594], [4.786, 5.187, -4.574], [4.781, 3.232, -4.615], [1.594, 0.002, -4.6], [1.595, 8.434, -4.597], [1.593, 5.188, -4.581], [1.594, 3.233, -4.611], [3.188, 7.792, -3.682], [3.188, 5.836, -3.682], [3.188, 2.599, -3.682], [3.188, 0.642, -3.682], [6.377, 7.792, -3.682], [6.377, 5.836, -3.682], [6.377, 2.599, -3.682], [6.377, 0.642, -3.682], [6.377, 0.002, -1.841], [6.377, 8.433, -1.841], [6.377, 5.196, -1.841], [6.377, 3.239, -1.841], [3.188, 0.002, -1.841], [3.188, 8.433, -1.841], [3.188, 5.196, -1.841], [3.188, 3.239, -1.841], [4.783, 7.792, -0.92], [4.783, 5.836, -0.92], [4.783, 2.599, -0.92], [4.783, 0.642, -0.92], [1.594, 7.792, -0.92], [1.594, 5.836, -0.92], [1.594, 2.599, -0.92], [1.594, 0.642, -0.92], [1.594, 0.002, 0.92], [1.594, 8.433, 0.92], [1.594, 5.196, 0.92], [1.594, 3.239, 0.92], [4.783, 0.002, 0.92], [4.783, 8.433, 0.92], [4.783, 5.196, 0.92], [4.783, 3.239, 0.92], [6.377, 7.792, 1.841], [6.377, 5.836, 1.841], [6.377, 2.599, 1.841], [6.377, 0.642, 1.841], [3.188, 7.792, 1.841], [3.188, 5.836, 1.841], [3.188, 2.599, 1.841], [3.188, 0.642, 1.841], [3.188, 0.002, 3.682], [3.188, 8.433, 3.682], [3.188, 5.196, 3.682], [3.188, 3.239, 3.682], [6.377, 0.002, 3.682], [6.377, 8.433, 3.682], [6.377, 5.196, 3.682], [6.377, 3.239, 3.682], [1.594, 7.788, 4.582], [1.594, 5.832, 4.611], [1.595, 2.602, 4.601], [1.595, 0.646, 4.596], [4.786, 7.786, 4.575], [4.781, 5.832, 4.614], [4.782, 2.605, 4.598], [4.781, 0.649, 4.593], [4.777, 10.399, 6.42], [1.599, 10.394, 6.428], [4.795, 8.438, 6.406], [1.593, 5.189, 6.452], [4.78, 5.194, 6.46], [1.596, 8.434, 6.42], [4.78, 3.245, 6.449], [1.593, 3.239, 6.456], [3.205, 7.773, 7.28], [6.378, 0.661, 7.327], [-0.0, 7.772, 7.308], [3.186, 0.662, 7.352], [6.369, 2.616, 7.368], [0.007, 5.821, 7.39], [3.192, 2.617, 7.376], [3.177, 5.822, 7.399], [3.234, 8.468, 9.078], [6.323, 10.401, 9.136], [6.377, 8.456, 9.136], [3.235, 10.403, 9.18], [6.358, 3.237, 9.241], [3.191, 3.236, 9.251], [6.334, 5.199, 9.26], [3.205, 5.207, 9.278], [1.638, 7.905, 9.944], [4.778, 7.838, 10.078], [4.78, 5.909, 10.099], [4.791, 0.612, 10.12], [1.576, 0.558, 10.116], [1.584, 2.589, 10.136], [1.554, 5.92, 10.19], [4.783, 2.559, 10.247], [1.39, 10.121, 11.705], [1.455, 6.279, 11.959], [5.313, 9.777, 12.01], [2.881, 8.296, 12.132], [5.222, 6.491, 12.269], [3.15, 4.503, 12.308], [3.174, 1.263, 12.402], [1.334, 2.923, 12.537], [5.321, 2.898, 12.791], [0.689, 0.918, 13.68], [0.608, 8.158, 13.622], [0.664, 4.888, 13.703], [4.67, 8.206, 13.988], [4.686, 4.838, 14.121], [4.746, 0.918, 14.133], [2.852, 6.489, 14.352], [2.81, 9.778, 14.54], [2.574, 2.955, 14.671], [6.049, 9.763, 15.757], [6.075, 2.954, 15.629], [6.068, 6.46, 15.746], [1.531, 8.068, 15.974], [1.536, 1.138, 16.009], [1.545, 4.804, 16.031], [3.889, 8.057, 16.424], [3.937, 1.185, 16.373], [3.92, 4.755, 16.385], [0.059, 8.103, 17.978], [0.061, 1.213, 17.881], [0.037, 4.672, 17.919], [2.239, 9.846, 17.881], [2.25, 2.958, 17.826], [2.249, 6.38, 18.055], [4.737, 9.851, 17.908], [4.731, 2.933, 17.854], [4.734, 6.409, 18.02], [3.915, 8.187, 19.493], [3.882, 1.202, 19.414], [3.935, 4.606, 19.453], [1.539, 8.242, 19.854], [1.527, 1.176, 19.874], [1.531, 4.561, 19.811], [6.047, 9.936, 20.112], [6.057, 2.857, 20.086], [6.067, 6.378, 20.235]]}, "structure_relaxed_in_r2scan": {"lattice_angstrom": [[6.377, 0.0, 0.0], [0.0, 10.388, 0.0], [-0.044, -4.287, 35.798]], "species": ["Pd", "Pd", "Pd", "Si", "Si", "Si", "Pd", "Pd", "Pd", "Pd", "Si", "Pd", "Pd", "Pd", "Pd", "Pd", "Si", "Si", "Ga", "N", "Ga", "N", "N", "N", "Ga", "Ga", "Ga", "Ga", "N", "N", "Ga", "N", "Ga", "N", "N", "Ga", "Ga", "N", "N", "Ga", "N", "Ga", "N", "N", "Ga", "N", "Ga", "N", "Ga", "Ga", "Ga", "N", "Ga", "N", "Ga", "N", "Ga", "N", "Ga", "N", "Ga", "N", "Ga", "N", "Ga", "N", "Ga", "N", "Ga", "N", "Ga", "N", "Ga", "N", "Ga", "N", "Ga", "N", "Ga", "N", "Ga", "N", "Ga", "N", "Ga", "N", "Ga", "N", "Ga", "N", "Ga", "N", "Ga", "N", "Ga", "N", "Ga", "N", "Ga", "N", "Ga", "N", "Ga", "N", "Ga", "N", "Ga", "N", "Ga", "N", "Ga", "N", "Ga", "N", "Ga", "Ga", "N", "Ga", "Ga", "N", "N", "N", "Ga", "N", "Ga", "N", "Ga", "N", "Ga", "N", "N", "Ga", "N", "Ga", "N", "N", "Ga", "Ga", "Ga", "Ga", "N", "N", "N", "Ga", "N", "Ga", "Si", "Si", "Pd", "Pd", "Pd", "Pd", "Pd", "Si", "Pd", "Pd", "Pd", "Pd", "Si", "Si", "Si", "Pd", "Pd", "Pd", "Pd", "Pd", "Pd", "Si", "Si", "Si", "Pd", "Pd", "Pd", "Pd", "Pd", "Pd", "Pd", "Pd", "Pd", "Si", "Si", "Si", "Pd", "Pd", "Pd", "Si", "Si", "Si", "Pd", "Pd", "Pd"], "cartesian_positions_angstrom": [[2.602, 0.276, -14.679], [2.853, 7.19, -14.461], [2.893, 3.849, -14.335], [4.758, 8.704, -14.134], [4.722, 2.226, -14.08], [4.707, 5.602, -13.986], [0.707, 2.24, -13.69], [0.658, 5.523, -13.606], [0.704, 8.694, -13.665], [5.363, 0.284, -12.802], [1.383, 0.289, -12.575], [3.21, 9.071, -12.347], [3.18, 1.847, -12.27], [5.237, 3.86, -12.281], [2.924, 5.651, -12.114], [5.322, 7.149, -12.045], [1.497, 3.642, -11.965], [1.421, 7.498, -11.719], [4.75, 10.347, -10.284], [1.544, 3.342, -10.184], [1.567, 10.364, -10.145], [4.785, 8.404, -10.1], [1.573, 8.344, -10.114], [4.779, 3.324, -10.082], [4.781, 5.248, -10.094], [1.63, 5.325, -9.959], [3.196, 2.618, -9.288], [6.332, 2.602, -9.266], [3.172, 0.641, -9.248], [6.338, 0.638, -9.26], [3.23, 7.807, -9.171], [6.372, 5.862, -9.129], [6.318, 7.807, -9.141], [3.232, 5.876, -9.073], [3.173, 3.222, -7.397], [3.185, 10.405, -7.38], [6.359, 10.404, -7.384], [0.004, 3.222, -7.386], [3.182, 8.453, -7.341], [6.374, 5.171, -7.315], [6.377, 8.451, -7.324], [3.203, 5.169, -7.285], [1.584, 0.64, -6.459], [4.774, 0.646, -6.451], [4.777, 2.595, -6.465], [1.594, 5.834, -6.417], [1.589, 2.59, -6.455], [4.793, 5.838, -6.403], [1.595, 7.795, -6.427], [4.777, 7.8, -6.423], [4.782, 0.006, -4.604], [4.781, 8.438, -4.592], [4.785, 5.188, -4.578], [4.781, 3.234, -4.614], [1.593, 0.003, -4.608], [1.594, 8.435, -4.593], [1.593, 5.189, -4.585], [1.594, 3.234, -4.608], [3.188, 7.792, -3.682], [3.188, 5.836, -3.682], [3.188, 2.599, -3.682], [3.188, 0.642, -3.682], [6.377, 7.792, -3.682], [6.377, 5.836, -3.682], [6.377, 2.599, -3.682], [6.377, 0.642, -3.682], [6.377, 0.002, -1.841], [6.377, 8.433, -1.841], [6.377, 5.196, -1.841], [6.377, 3.239, -1.841], [3.188, 0.002, -1.841], [3.188, 8.433, -1.841], [3.188, 5.196, -1.841], [3.188, 3.239, -1.841], [4.783, 7.792, -0.92], [4.783, 5.836, -0.92], [4.783, 2.599, -0.92], [4.783, 0.642, -0.92], [1.594, 7.792, -0.92], [1.594, 5.836, -0.92], [1.594, 2.599, -0.92], [1.594, 0.642, -0.92], [1.594, 0.002, 0.92], [1.594, 8.433, 0.92], [1.594, 5.196, 0.92], [1.594, 3.239, 0.92], [4.783, 0.002, 0.92], [4.783, 8.433, 0.92], [4.783, 5.196, 0.92], [4.783, 3.239, 0.92], [6.377, 7.792, 1.841], [6.377, 5.836, 1.841], [6.377, 2.599, 1.841], [6.377, 0.642, 1.841], [3.188, 7.792, 1.841], [3.188, 5.836, 1.841], [3.188, 2.599, 1.841], [3.188, 0.642, 1.841], [3.188, 0.002, 3.682], [3.188, 8.433, 3.682], [3.188, 5.196, 3.682], [3.188, 3.239, 3.682], [6.377, 0.002, 3.682], [6.377, 8.433, 3.682], [6.377, 5.196, 3.682], [6.377, 3.239, 3.682], [1.593, 7.787, 4.586], [1.594, 5.832, 4.608], [1.592, 2.601, 4.608], [1.594, 0.645, 4.593], [4.785, 7.786, 4.579], [4.78, 5.832, 4.614], [4.782, 2.604, 4.605], [4.781, 0.648, 4.592], [4.774, 10.399, 6.424], [1.594, 10.395, 6.428], [4.79, 8.437, 6.404], [1.586, 5.189, 6.455], [4.774, 5.194, 6.465], [1.591, 8.433, 6.418], [4.772, 3.244, 6.453], [1.581, 3.239, 6.46], [3.199, 7.769, 7.286], [6.375, 0.663, 7.324], [-0.007, 7.771, 7.316], [3.179, 0.664, 7.344], [6.357, 2.615, 7.386], [0.0, 5.82, 7.386], [3.183, 2.616, 7.382], [3.169, 5.821, 7.396], [3.225, 8.477, 9.075], [6.313, 10.408, 9.141], [6.364, 8.463, 9.13], [3.225, 10.409, 9.177], [6.332, 3.237, 9.264], [3.167, 3.241, 9.251], [6.324, 5.199, 9.265], [3.186, 5.216, 9.287], [1.622, 7.925, 9.96], [4.774, 7.846, 10.09], [4.769, 5.923, 10.078], [4.782, 0.614, 10.104], [1.565, 0.557, 10.118], [1.563, 2.576, 10.149], [1.535, 5.939, 10.183], [4.744, 2.556, 10.29], [1.409, 10.109, 11.729], [1.469, 6.256, 11.96], [5.305, 9.762, 12.053], [2.9, 8.257, 12.118], [5.214, 6.468, 12.27], [3.162, 4.482, 12.277], [3.178, 1.319, 12.356], [1.355, 2.936, 12.578], [5.336, 2.92, 12.814], [0.683, 0.943, 13.664], [0.631, 8.126, 13.615], [0.678, 4.881, 13.704], [4.681, 8.203, 13.987], [4.695, 4.859, 14.12], [4.738, 0.922, 14.104], [2.868, 6.466, 14.347], [2.825, 9.802, 14.46], [2.571, 2.95, 14.682], [6.088, 9.778, 15.735], [6.115, 2.928, 15.617], [6.12, 6.46, 15.757], [1.561, 8.101, 15.948], [1.58, 1.094, 16.0], [1.588, 4.811, 16.029], [3.912, 8.087, 16.391], [3.972, 1.164, 16.35], [3.959, 4.745, 16.377], [0.095, 8.123, 17.958], [0.096, 1.212, 17.866], [0.069, 4.664, 17.892], [2.285, 9.855, 17.883], [2.28, 2.945, 17.755], [2.278, 6.398, 18.036], [4.774, 9.856, 17.906], [4.767, 2.916, 17.82], [4.773, 6.421, 17.984], [3.952, 8.183, 19.47], [3.894, 1.214, 19.411], [3.954, 4.606, 19.4], [1.584, 8.266, 19.819], [1.548, 1.205, 19.863], [1.563, 4.54, 19.762], [6.09, 9.941, 20.08], [6.082, 2.875, 20.051], [6.099, 6.366, 20.188]]}}, {"contact_face": "(10-10)", "contact_strains_percent": [4.3, -6.5], "area_angstrom2": 66.2, "formula": "Ga64N64Pd42Si23", "electron_barrier_eV": 0.93, "hole_barrier_eV": 2.22, "interface_energy_J_per_m2": 1.85, "k_mesh": [4, 4, 1], "largest_force_eV_per_angstrom": 0.079, "relaxation_settled": true, "thickest_mixed_layer_angstrom": 0.0, "contact_atoms": 65, "contact_atoms_over_3.6_angstrom_from_the_semiconductors": 45, "structure_from_the_learned_potential": {"lattice_angstrom": [[3.188, 5.194, 0.0], [-9.565, 5.194, 0.0], [3.194, 0.862, 36.437]], "species": ["Pd", "Pd", "Pd", "Si", "Si", "Si", "Pd", "Pd", "Pd", "Pd", "Pd", "Pd", "Si", "Pd", "Pd", "Pd", "Si", "Si", "Si", "Ga", "N", "Ga", "Ga", "N", "N", "Ga", "N", "N", "N", "N", "Ga", "Ga", "Ga", "Ga", "N", "Ga", "N", "Ga", "Ga", "N", "N", "N", "Ga", "N", "N", "N", "N", "Ga", "Ga", "Ga", "Ga", "Ga", "N", "Ga", "N", "Ga", "N", "Ga", "N", "Ga", "N", "Ga", "N", "Ga", "N", "Ga", "N", "Ga", "N", "Ga", "N", "Ga", "N", "Ga", "N", "Ga", "N", "Ga", "N", "Ga", "N", "Ga", "N", "Ga", "N", "Ga", "N", "Ga", "N", "Ga", "N", "Ga", "N", "Ga", "N", "Ga", "N", "Ga", "N", "Ga", "N", "Ga", "N", "Ga", "N", "Ga", "N", "Ga", "N", "Ga", "N", "Ga", "N", "Ga", "N", "Ga", "Ga", "Ga", "Ga", "N", "N", "N", "N", "Ga", "N", "N", "N", "Ga", "Ga", "N", "Ga", "N", "Ga", "Ga", "Ga", "Ga", "N", "N", "N", "N", "Ga", "N", "N", "Ga", "Ga", "N", "Ga", "Si", "Si", "Si", "Pd", "Pd", "Pd", "Si", "Pd", "Pd", "Pd", "Pd", "Pd", "Pd", "Si", "Si", "Si", "Pd", "Pd", "Pd", "Pd", "Pd", "Pd", "Si", "Si", "Si", "Pd", "Pd", "Pd", "Si", "Si", "Si", "Pd", "Pd", "Pd", "Pd", "Pd", "Pd", "Pd", "Pd", "Pd", "Si", "Si", "Si", "Pd", "Pd", "Pd"], "cartesian_positions_angstrom": [[-7.309, 5.028, -14.926], [-1.036, 1.532, -14.73], [-4.137, 3.368, -14.708], [-7.925, 7.345, -14.535], [-4.73, 5.737, -14.507], [-1.882, 4.116, -14.298], [-6.716, 9.343, -14.011], [-3.555, 7.676, -13.928], [-0.579, 6.075, -13.746], [0.264, 3.565, -13.207], [-5.999, 7.099, -12.783], [-5.614, 4.506, -12.577], [1.582, 5.656, -12.554], [-8.55, 5.894, -12.477], [-2.911, 5.601, -12.3], [-2.302, 2.804, -12.263], [-4.636, 8.79, -11.929], [-1.52, 7.648, -11.852], [-7.854, 7.94, -11.63], [-4.767, 5.159, -10.263], [-4.775, 3.101, -10.15], [-1.653, 5.132, -10.132], [1.599, 5.286, -10.134], [-4.721, 8.551, -10.138], [-1.635, 3.216, -10.114], [-7.979, 5.368, -10.058], [1.647, 3.27, -10.003], [-0.04, 5.793, -9.222], [-6.312, 5.862, -9.217], [-3.25, 5.808, -9.197], [-3.191, 7.753, -9.206], [-0.062, 2.63, -9.187], [-3.173, 2.551, -9.182], [-6.272, 7.81, -9.171], [-0.023, 0.681, -9.136], [-6.358, 5.192, -7.363], [-3.186, 8.427, -7.385], [-0.014, 5.184, -7.351], [-3.208, 5.17, -7.349], [-3.201, 3.216, -7.355], [-0.004, 3.236, -7.348], [-6.35, 8.44, -7.351], [-6.38, 10.396, -7.316], [-1.611, 5.823, -6.448], [-7.954, 5.836, -6.447], [1.578, 5.832, -6.435], [-4.783, 5.833, -6.432], [-7.963, 7.792, -6.442], [-1.603, 7.778, -6.435], [-1.6, 2.595, -6.425], [-4.766, 7.789, -6.423], [-1.596, 5.195, -4.594], [-1.595, 3.24, -4.6], [1.591, 5.193, -4.589], [1.596, 3.236, -4.609], [-4.783, 5.192, -4.589], [-4.786, 3.235, -4.607], [-7.967, 5.199, -4.594], [-4.78, 8.436, -4.602], [-3.188, 2.599, -3.682], [0.0, 5.836, -3.682], [0.0, 2.599, -3.682], [0.0, 0.642, -3.682], [-3.188, 7.792, -3.682], [-3.188, 5.836, -3.682], [-6.377, 7.792, -3.682], [-6.377, 5.836, -3.682], [0.0, 5.196, -1.841], [0.0, 3.239, -1.841], [0.0, 0.002, -1.841], [-6.377, 8.433, -1.841], [-3.188, 5.196, -1.841], [-3.188, 3.239, -1.841], [-6.377, 5.196, -1.841], [-3.188, 8.433, -1.841], [-1.594, 2.599, -0.92], [1.594, 5.836, -0.92], [1.594, 2.599, -0.92], [-7.971, 5.836, -0.92], [-4.783, 2.599, -0.92], [-1.594, 5.836, -0.92], [-4.783, 7.792, -0.92], [-4.783, 5.836, -0.92], [1.594, 5.196, 0.92], [1.594, 3.239, 0.92], [-7.971, 5.196, 0.92], [-4.783, 8.433, 0.92], [-1.594, 5.196, 0.92], [-1.594, 3.239, 0.92], [-4.783, 5.196, 0.92], [-4.783, 3.239, 0.92], [0.0, 2.599, 1.841], [0.0, 0.642, 1.841], [-6.377, 7.792, 1.841], [-6.377, 5.836, 1.841], [-3.188, 2.599, 1.841], [0.0, 5.836, 1.841], [-3.188, 7.792, 1.841], [-3.188, 5.836, 1.841], [0.0, 0.002, 3.682], [-6.377, 8.433, 3.682], [-6.377, 5.196, 3.682], [-3.188, 8.433, 3.682], [0.0, 5.196, 3.682], [0.0, 3.239, 3.682], [-3.188, 5.196, 3.682], [-3.188, 3.239, 3.682], [1.599, 2.605, 4.595], [-7.968, 5.841, 4.601], [-4.783, 7.791, 4.59], [-4.786, 5.834, 4.606], [-1.597, 2.598, 4.59], [1.596, 5.836, 4.608], [-4.784, 2.601, 4.595], [-1.595, 5.839, 4.599], [-7.954, 5.2, 6.423], [-1.6, 5.199, 6.425], [-4.791, 5.188, 6.434], [1.603, 5.203, 6.442], [-4.782, 8.437, 6.432], [-1.609, 3.243, 6.435], [1.612, 3.247, 6.447], [-4.799, 3.234, 6.448], [-0.002, 2.615, 7.316], [0.028, 0.658, 7.352], [-0.003, 5.843, 7.347], [-3.2, 5.822, 7.354], [-3.207, 7.776, 7.349], [-3.201, 2.597, 7.351], [-6.374, 5.84, 7.385], [-6.356, 7.799, 7.362], [-0.02, 3.292, 9.136], [-9.459, 5.226, 9.172], [-3.172, 5.16, 9.18], [-0.06, 5.24, 9.186], [-6.377, 5.168, 9.206], [-3.249, 8.418, 9.197], [-6.311, 8.472, 9.216], [-3.226, 3.209, 9.221], [1.648, 5.884, 10.003], [1.589, 2.785, 10.056], [-1.633, 5.826, 10.112], [-7.907, 5.968, 10.138], [-1.587, 2.707, 10.135], [-1.651, 7.742, 10.131], [-4.773, 5.714, 10.151], [-4.767, 7.77, 10.261], [1.714, 5.363, 11.63], [-4.698, 5.059, 11.85], [-7.82, 6.205, 11.927], [-2.291, 5.408, 12.259], [-2.887, 8.208, 12.305], [1.024, 3.309, 12.474], [-1.591, 3.068, 12.556], [-5.603, 7.108, 12.578], [-5.99, 9.7, 12.768], [0.276, 6.177, 13.218], [-3.741, 3.496, 13.763], [-6.739, 5.085, 13.922], [-0.325, 1.55, 14.007], [-1.878, 6.734, 14.276], [-4.739, 8.351, 14.514], [1.652, 4.752, 14.544], [-4.13, 5.983, 14.714], [-0.996, 4.124, 14.726], [-7.317, 7.625, 14.922], [-2.465, 1.719, 15.988], [-5.677, 3.403, 15.952], [-8.874, 5.104, 16.06], [-0.048, 2.28, 16.289], [-3.254, 4.032, 16.17], [-6.402, 5.729, 16.269], [1.19, 4.221, 16.784], [-1.982, 5.968, 16.609], [-5.158, 7.655, 16.757], [0.035, 5.764, 18.201], [-3.123, 7.462, 18.193], [-6.36, 9.238, 18.259], [-0.739, 1.092, 18.283], [-3.911, 2.798, 18.173], [-7.078, 4.525, 18.212], [-1.273, 3.725, 18.08], [-4.402, 5.433, 18.246], [-7.645, 7.181, 18.291], [1.16, 4.228, 19.794], [-1.932, 5.9, 19.676], [-5.202, 7.685, 19.672], [-0.079, 2.292, 20.281], [-3.216, 3.986, 20.148], [-6.43, 5.746, 20.165], [-2.499, 1.673, 20.468], [-5.672, 3.343, 20.399], [-8.862, 5.174, 20.456]]}, "structure_relaxed_in_r2scan": {"lattice_angstrom": [[3.188, 5.194, 0.0], [-9.565, 5.194, 0.0], [3.167, 0.83, 36.371]], "species": ["Pd", "Pd", "Pd", "Si", "Si", "Si", "Pd", "Pd", "Pd", "Pd", "Pd", "Pd", "Si", "Pd", "Pd", "Pd", "Si", "Si", "Si", "Ga", "N", "Ga", "Ga", "N", "N", "Ga", "N", "N", "N", "N", "Ga", "Ga", "Ga", "Ga", "N", "Ga", "N", "Ga", "Ga", "N", "N", "N", "Ga", "N", "N", "N", "N", "Ga", "Ga", "Ga", "Ga", "Ga", "N", "Ga", "N", "Ga", "N", "Ga", "N", "Ga", "N", "Ga", "N", "Ga", "N", "Ga", "N", "Ga", "N", "Ga", "N", "Ga", "N", "Ga", "N", "Ga", "N", "Ga", "N", "Ga", "N", "Ga", "N", "Ga", "N", "Ga", "N", "Ga", "N", "Ga", "N", "Ga", "N", "Ga", "N", "Ga", "N", "Ga", "N", "Ga", "N", "Ga", "N", "Ga", "N", "Ga", "N", "Ga", "N", "Ga", "N", "Ga", "N", "Ga", "N", "Ga", "Ga", "Ga", "Ga", "N", "N", "N", "N", "Ga", "N", "N", "N", "Ga", "Ga", "N", "Ga", "N", "Ga", "Ga", "Ga", "Ga", "N", "N", "N", "N", "Ga", "N", "N", "Ga", "Ga", "N", "Ga", "Si", "Si", "Si", "Pd", "Pd", "Pd", "Si", "Pd", "Pd", "Pd", "Pd", "Pd", "Pd", "Si", "Si", "Si", "Pd", "Pd", "Pd", "Pd", "Pd", "Pd", "Si", "Si", "Si", "Pd", "Pd", "Pd", "Si", "Si", "Si", "Pd", "Pd", "Pd", "Pd", "Pd", "Pd", "Pd", "Pd", "Pd", "Si", "Si", "Si", "Pd", "Pd", "Pd"], "cartesian_positions_angstrom": [[-7.225, 5.079, -14.848], [-1.009, 1.559, -14.713], [-4.13, 3.382, -14.678], [-7.962, 7.358, -14.491], [-4.676, 5.74, -14.481], [-1.886, 4.132, -14.291], [-6.728, 9.342, -14.011], [-3.528, 7.704, -13.876], [-0.536, 6.075, -13.777], [0.249, 3.589, -13.148], [-6.003, 7.089, -12.821], [-5.59, 4.53, -12.528], [1.604, 5.681, -12.558], [-8.593, 5.903, -12.45], [-2.849, 5.58, -12.345], [-2.293, 2.803, -12.255], [-4.689, 8.791, -11.95], [-1.509, 7.624, -11.883], [-7.845, 7.909, -11.621], [-4.771, 5.172, -10.255], [-4.779, 3.103, -10.169], [-1.662, 5.136, -10.154], [1.595, 5.286, -10.141], [-4.722, 8.562, -10.145], [-1.623, 3.23, -10.068], [-7.994, 5.38, -10.067], [1.659, 3.284, -9.994], [-0.044, 5.801, -9.228], [-6.322, 5.871, -9.207], [-3.255, 5.816, -9.192], [-3.19, 7.761, -9.22], [-0.054, 2.634, -9.178], [-3.173, 2.561, -9.191], [-6.264, 7.819, -9.164], [-0.035, 0.69, -9.122], [-6.363, 5.195, -7.369], [-3.187, 8.43, -7.385], [-0.016, 5.189, -7.364], [-3.211, 5.172, -7.357], [-3.206, 3.219, -7.35], [0.002, 3.244, -7.334], [-6.349, 8.444, -7.34], [-6.385, 10.401, -7.318], [-1.612, 5.826, -6.45], [-7.957, 5.838, -6.441], [1.573, 5.836, -6.432], [-4.785, 5.834, -6.43], [-7.961, 7.793, -6.44], [-1.605, 7.779, -6.44], [-1.601, 2.598, -6.431], [-4.764, 7.79, -6.425], [-1.596, 5.195, -4.601], [-1.596, 3.24, -4.596], [1.59, 5.194, -4.594], [1.597, 3.238, -4.6], [-4.784, 5.191, -4.594], [-4.786, 3.235, -4.602], [-7.967, 5.198, -4.597], [-4.779, 8.436, -4.596], [-3.188, 2.599, -3.682], [0.0, 5.836, -3.682], [0.0, 2.599, -3.682], [0.0, 0.642, -3.682], [-3.188, 7.792, -3.682], [-3.188, 5.836, -3.682], [-6.377, 7.792, -3.682], [-6.377, 5.836, -3.682], [0.0, 5.196, -1.841], [0.0, 3.239, -1.841], [0.0, 0.002, -1.841], [-6.377, 8.433, -1.841], [-3.188, 5.196, -1.841], [-3.188, 3.239, -1.841], [-6.377, 5.196, -1.841], [-3.188, 8.433, -1.841], [-1.594, 2.599, -0.92], [1.594, 5.836, -0.92], [1.594, 2.599, -0.92], [-7.971, 5.836, -0.92], [-4.783, 2.599, -0.92], [-1.594, 5.836, -0.92], [-4.783, 7.792, -0.92], [-4.783, 5.836, -0.92], [1.594, 5.196, 0.92], [1.594, 3.239, 0.92], [-7.971, 5.196, 0.92], [-4.783, 8.433, 0.92], [-1.594, 5.196, 0.92], [-1.594, 3.239, 0.92], [-4.783, 5.196, 0.92], [-4.783, 3.239, 0.92], [0.0, 2.599, 1.841], [0.0, 0.642, 1.841], [-6.377, 7.792, 1.841], [-6.377, 5.836, 1.841], [-3.188, 2.599, 1.841], [0.0, 5.836, 1.841], [-3.188, 7.792, 1.841], [-3.188, 5.836, 1.841], [0.0, 0.002, 3.682], [-6.377, 8.433, 3.682], [-6.377, 5.196, 3.682], [-3.188, 8.433, 3.682], [0.0, 5.196, 3.682], [0.0, 3.239, 3.682], [-3.188, 5.196, 3.682], [-3.188, 3.239, 3.682], [1.598, 2.602, 4.598], [-7.967, 5.839, 4.597], [-4.784, 7.789, 4.596], [-4.786, 5.832, 4.604], [-1.599, 2.597, 4.594], [1.598, 5.836, 4.601], [-4.784, 2.6, 4.602], [-1.596, 5.838, 4.596], [-7.953, 5.195, 6.428], [-1.602, 5.198, 6.432], [-4.796, 5.185, 6.442], [1.604, 5.199, 6.442], [-4.786, 8.433, 6.432], [-1.616, 3.242, 6.432], [1.608, 3.243, 6.443], [-4.802, 3.231, 6.452], [-0.009, 2.612, 7.32], [0.028, 0.656, 7.343], [0.001, 5.844, 7.334], [-3.207, 5.819, 7.352], [-3.212, 7.772, 7.361], [-3.204, 2.595, 7.366], [-6.377, 5.835, 7.391], [-6.364, 7.795, 7.373], [-0.038, 3.291, 9.123], [-9.454, 5.226, 9.168], [-3.176, 5.163, 9.195], [-0.056, 5.234, 9.178], [-6.382, 5.169, 9.228], [-3.256, 8.417, 9.198], [-6.324, 8.471, 9.212], [-3.232, 3.21, 9.231], [1.656, 5.887, 9.992], [1.568, 2.788, 10.073], [-1.625, 5.83, 10.07], [-7.913, 5.969, 10.158], [-1.594, 2.693, 10.144], [-1.661, 7.736, 10.155], [-4.782, 5.704, 10.177], [-4.773, 7.773, 10.26], [1.708, 5.318, 11.619], [-4.689, 5.011, 11.888], [-7.894, 6.205, 11.968], [-2.29, 5.375, 12.257], [-2.838, 8.162, 12.352], [0.946, 3.315, 12.446], [-1.595, 3.06, 12.575], [-5.58, 7.107, 12.535], [-6.01, 9.664, 12.796], [0.244, 6.188, 13.154], [-3.724, 3.47, 13.811], [-6.733, 5.087, 13.877], [-0.344, 1.524, 14.009], [-1.899, 6.724, 14.274], [-4.714, 8.336, 14.497], [1.599, 4.744, 14.495], [-4.142, 5.976, 14.685], [-0.981, 4.139, 14.711], [-7.256, 7.648, 14.834], [-2.431, 1.745, 15.968], [-5.66, 3.461, 15.954], [-8.823, 5.13, 16.025], [0.01, 2.287, 16.251], [-3.233, 4.056, 16.173], [-6.411, 5.765, 16.235], [1.228, 4.238, 16.728], [-1.984, 6.006, 16.588], [-5.132, 7.662, 16.739], [0.05, 5.77, 18.148], [-3.111, 7.479, 18.195], [-6.342, 9.249, 18.215], [-0.732, 1.101, 18.235], [-3.888, 2.806, 18.16], [-7.072, 4.54, 18.203], [-1.242, 3.733, 17.97], [-4.386, 5.442, 18.271], [-7.623, 7.198, 18.24], [1.171, 4.244, 19.745], [-1.905, 5.895, 19.633], [-5.201, 7.701, 19.658], [-0.06, 2.309, 20.224], [-3.224, 4.008, 20.148], [-6.384, 5.749, 20.144], [-2.478, 1.702, 20.431], [-5.641, 3.354, 20.381], [-8.843, 5.197, 20.405]]}}, {"contact_face": "(10-10)", "contact_strains_percent": [4.3, -6.5], "area_angstrom2": 66.2, "formula": "Ga64N64Pd42Si21", "electron_barrier_eV": 1.03, "hole_barrier_eV": 2.13, "interface_energy_J_per_m2": 1.82, "k_mesh": [4, 4, 1], "largest_force_eV_per_angstrom": 0.065, "relaxation_settled": true, "thickest_mixed_layer_angstrom": 0.0, "contact_atoms": 63, "contact_atoms_over_3.6_angstrom_from_the_semiconductors": 45, "structure_from_the_learned_potential": {"lattice_angstrom": [[3.188, 5.194, 0.0], [-9.565, 5.194, 0.0], [-0.001, 0.89, 35.939]], "species": ["Pd", "Pd", "Pd", "Si", "Si", "Si", "Pd", "Pd", "Pd", "Pd", "Pd", "Si", "Pd", "Pd", "Pd", "Pd", "Si", "Si", "Ga", "N", "N", "N", "Ga", "Ga", "Ga", "N", "Ga", "Ga", "N", "N", "Ga", "Ga", "N", "N", "N", "N", "Ga", "Ga", "Ga", "N", "N", "Ga", "N", "N", "N", "N", "Ga", "Ga", "Ga", "Ga", "Ga", "N", "Ga", "N", "Ga", "N", "Ga", "N", "Ga", "N", "Ga", "N", "Ga", "N", "Ga", "N", "Ga", "N", "Ga", "N", "Ga", "N", "Ga", "N", "Ga", "N", "Ga", "N", "Ga", "N", "Ga", "N", "Ga", "N", "Ga", "N", "Ga", "N", "Ga", "N", "Ga", "N", "Ga", "N", "Ga", "N", "Ga", "N", "Ga", "N", "Ga", "N", "Ga", "N", "Ga", "N", "Ga", "N", "Ga", "N", "Ga", "N", "Ga", "N", "Ga", "Ga", "Ga", "N", "Ga", "N", "N", "N", "N", "Ga", "N", "Ga", "Ga", "Ga", "N", "N", "N", "Ga", "N", "Ga", "N", "N", "Ga", "Ga", "N", "Ga", "Ga", "Ga", "N", "N", "N", "Ga", "Si", "Si", "Pd", "Pd", "Pd", "Pd", "Si", "Pd", "Pd", "Pd", "Pd", "Pd", "Si", "Si", "Si", "Pd", "Pd", "Pd", "Pd", "Pd", "Pd", "Si", "Si", "Si", "Pd", "Pd", "Pd", "Pd", "Pd", "Pd", "Si", "Si", "Si", "Pd", "Pd", "Pd", "Pd", "Pd", "Pd", "Si", "Si", "Si", "Pd", "Pd", "Pd"], "cartesian_positions_angstrom": [[0.502, 6.338, -14.714], [-5.844, 9.773, -14.521], [-2.747, 7.994, -14.319], [1.366, 3.883, -14.208], [-1.984, 5.653, -14.151], [-5.238, 7.443, -14.039], [-0.01, 2.03, -13.916], [-6.42, 5.462, -13.649], [-3.186, 3.63, -13.596], [-0.596, 4.321, -12.769], [-3.95, 5.95, -12.46], [-8.469, 5.748, -12.394], [1.886, 5.465, -12.398], [-7.276, 7.85, -12.286], [-1.157, 6.806, -12.134], [-4.473, 8.655, -12.079], [-5.178, 3.806, -12.019], [-1.865, 2.486, -11.873], [-1.587, 5.177, -10.24], [-1.652, 3.164, -10.221], [-4.83, 3.33, -10.221], [1.602, 3.201, -10.106], [-4.735, 5.381, -10.076], [1.583, 5.11, -10.019], [-7.971, 5.174, -9.976], [-4.771, 8.453, -9.943], [0.01, 2.566, -9.254], [-3.248, 2.576, -9.24], [-3.111, 5.847, -9.187], [-0.04, 5.813, -9.193], [-3.162, 7.811, -9.193], [-6.397, 7.806, -9.183], [-6.356, 5.857, -9.171], [-0.023, 0.636, -9.137], [-3.202, 3.23, -7.409], [-0.02, 3.224, -7.397], [-3.17, 5.188, -7.344], [-0.018, 5.176, -7.343], [-6.362, 5.19, -7.324], [-3.162, 8.43, -7.346], [-6.382, 8.427, -7.324], [-6.383, 10.374, -7.301], [-4.763, 5.835, -6.44], [-7.966, 5.832, -6.429], [1.574, 5.828, -6.432], [-1.593, 5.83, -6.426], [-1.603, 2.587, -6.459], [-7.986, 7.789, -6.44], [-4.774, 7.794, -6.437], [-1.586, 7.785, -6.428], [-1.594, 5.189, -4.586], [-1.598, 3.233, -4.618], [1.591, 5.193, -4.588], [1.588, 3.238, -4.602], [-4.779, 5.196, -4.591], [-4.778, 3.241, -4.601], [-7.969, 5.192, -4.585], [-4.78, 8.432, -4.598], [-3.188, 2.599, -3.682], [0.0, 5.836, -3.682], [0.0, 2.599, -3.682], [0.0, 0.642, -3.682], [-3.188, 7.792, -3.682], [-3.188, 5.836, -3.682], [-6.377, 7.792, -3.682], [-6.377, 5.836, -3.682], [0.0, 5.196, -1.841], [0.0, 3.239, -1.841], [0.0, 0.002, -1.841], [-6.377, 8.433, -1.841], [-3.188, 5.196, -1.841], [-3.188, 3.239, -1.841], [-6.377, 5.196, -1.841], [-3.188, 8.433, -1.841], [-1.594, 2.599, -0.92], [1.594, 5.836, -0.92], [1.594, 2.599, -0.92], [-7.971, 5.836, -0.92], [-4.783, 2.599, -0.92], [-1.594, 5.836, -0.92], [-4.783, 7.792, -0.92], [-4.783, 5.836, -0.92], [1.594, 5.196, 0.92], [1.594, 3.239, 0.92], [-7.971, 5.196, 0.92], [-4.783, 8.433, 0.92], [-1.594, 5.196, 0.92], [-1.594, 3.239, 0.92], [-4.783, 5.196, 0.92], [-4.783, 3.239, 0.92], [0.0, 2.599, 1.841], [0.0, 0.642, 1.841], [-6.377, 7.792, 1.841], [-6.377, 5.836, 1.841], [-3.188, 2.599, 1.841], [0.0, 5.836, 1.841], [-3.188, 7.792, 1.841], [-3.188, 5.836, 1.841], [0.0, 0.002, 3.682], [-6.377, 8.433, 3.682], [-6.377, 5.196, 3.682], [-3.188, 8.433, 3.682], [0.0, 5.196, 3.682], [0.0, 3.239, 3.682], [-3.188, 5.196, 3.682], [-3.188, 3.239, 3.682], [1.598, 2.602, 4.592], [-7.966, 5.84, 4.601], [-4.782, 7.788, 4.587], [-4.787, 5.832, 4.617], [-1.592, 2.598, 4.586], [1.597, 5.837, 4.599], [-4.786, 2.598, 4.588], [-1.601, 5.837, 4.602], [-7.962, 5.195, 6.429], [1.602, 5.204, 6.438], [-1.608, 5.2, 6.441], [-4.78, 8.435, 6.426], [-4.791, 5.191, 6.459], [-4.801, 3.239, 6.432], [-1.588, 3.242, 6.429], [1.615, 3.246, 6.44], [-0.005, 5.839, 7.326], [-3.194, 2.594, 7.302], [0.027, 0.649, 7.348], [0.016, 2.604, 7.324], [-3.204, 7.783, 7.342], [-6.358, 7.795, 7.344], [-3.208, 5.831, 7.397], [-6.39, 5.837, 7.409], [-3.21, 3.248, 9.137], [-0.02, 5.224, 9.186], [0.024, 3.274, 9.172], [-6.35, 10.422, 9.196], [-3.226, 8.424, 9.191], [-6.3, 8.458, 9.188], [-6.436, 5.186, 9.24], [-3.177, 5.178, 9.254], [1.606, 5.872, 9.946], [-1.593, 2.592, 9.974], [-1.604, 7.724, 10.02], [1.642, 2.798, 10.077], [-1.586, 5.815, 10.108], [-4.839, 5.778, 10.222], [-8.019, 5.937, 10.227], [-4.773, 7.789, 10.234], [-5.055, 5.102, 11.875], [-8.364, 6.421, 12.023], [-1.28, 0.891, 12.08], [-7.525, 4.227, 12.123], [-0.898, 5.274, 12.292], [-4.488, 2.888, 12.398], [-2.092, 3.176, 12.392], [-7.138, 8.567, 12.463], [-3.783, 6.936, 12.765], [-6.377, 6.238, 13.604], [-0.04, 2.887, 13.648], [-3.2, 4.648, 13.915], [1.135, 4.872, 14.042], [-5.18, 8.264, 14.134], [-1.824, 6.503, 14.217], [-9.127, 5.414, 14.312], [-2.655, 2.01, 14.522], [-5.876, 3.753, 14.711], [-4.396, 6.288, 15.802], [-1.116, 4.486, 15.789], [-7.482, 7.982, 15.624], [-6.817, 5.674, 15.998], [-3.601, 3.889, 16.124], [-0.31, 2.124, 15.962], [-4.922, 8.952, 16.422], [-1.641, 7.123, 16.51], [1.572, 5.427, 16.408], [-5.633, 4.215, 17.875], [-2.383, 2.473, 17.991], [-8.752, 5.932, 18.0], [-3.715, 7.389, 17.953], [-0.488, 5.63, 18.001], [-6.846, 9.089, 17.958], [-6.1, 6.86, 17.988], [-2.97, 5.145, 18.028], [0.32, 3.385, 17.91], [-4.805, 8.889, 19.527], [-1.73, 7.239, 19.491], [1.55, 5.399, 19.441], [-6.68, 5.591, 19.96], [-3.651, 3.95, 19.982], [-0.41, 2.169, 19.812], [-4.305, 6.278, 20.335], [-1.199, 4.558, 20.132], [-7.478, 7.948, 20.164]]}, "structure_relaxed_in_r2scan": {"lattice_angstrom": [[3.188, 5.194, 0.0], [-9.565, 5.194, 0.0], [0.042, 0.875, 35.881]], "species": ["Pd", "Pd", "Pd", "Si", "Si", "Si", "Pd", "Pd", "Pd", "Pd", "Pd", "Si", "Pd", "Pd", "Pd", "Pd", "Si", "Si", "Ga", "N", "N", "N", "Ga", "Ga", "Ga", "N", "Ga", "Ga", "N", "N", "Ga", "Ga", "N", "N", "N", "N", "Ga", "Ga", "Ga", "N", "N", "Ga", "N", "N", "N", "N", "Ga", "Ga", "Ga", "Ga", "Ga", "N", "Ga", "N", "Ga", "N", "Ga", "N", "Ga", "N", "Ga", "N", "Ga", "N", "Ga", "N", "Ga", "N", "Ga", "N", "Ga", "N", "Ga", "N", "Ga", "N", "Ga", "N", "Ga", "N", "Ga", "N", "Ga", "N", "Ga", "N", "Ga", "N", "Ga", "N", "Ga", "N", "Ga", "N", "Ga", "N", "Ga", "N", "Ga", "N", "Ga", "N", "Ga", "N", "Ga", "N", "Ga", "N", "Ga", "N", "Ga", "N", "Ga", "N", "Ga", "Ga", "Ga", "N", "Ga", "N", "N", "N", "N", "Ga", "N", "Ga", "Ga", "Ga", "N", "N", "N", "Ga", "N", "Ga", "N", "N", "Ga", "Ga", "N", "Ga", "Ga", "Ga", "N", "N", "N", "Ga", "Si", "Si", "Pd", "Pd", "Pd", "Pd", "Si", "Pd", "Pd", "Pd", "Pd", "Pd", "Si", "Si", "Si", "Pd", "Pd", "Pd", "Pd", "Pd", "Pd", "Si", "Si", "Si", "Pd", "Pd", "Pd", "Pd", "Pd", "Pd", "Si", "Si", "Si", "Pd", "Pd", "Pd", "Pd", "Pd", "Pd", "Si", "Si", "Si", "Pd", "Pd", "Pd"], "cartesian_positions_angstrom": [[0.433, 6.397, -14.634], [-5.914, 9.799, -14.462], [-2.796, 8.02, -14.305], [1.292, 3.927, -14.195], [-2.057, 5.714, -14.147], [-5.316, 7.494, -14.02], [-0.077, 2.081, -13.855], [-6.45, 5.484, -13.661], [-3.252, 3.692, -13.583], [-0.676, 4.397, -12.767], [-4.012, 6.045, -12.47], [-8.496, 5.817, -12.401], [1.853, 5.456, -12.362], [-7.277, 7.864, -12.324], [-1.19, 6.871, -12.105], [-4.527, 8.753, -12.062], [-5.223, 3.869, -12.053], [-1.858, 2.502, -11.912], [-1.551, 5.187, -10.263], [-1.636, 3.164, -10.233], [-4.824, 3.33, -10.244], [1.609, 3.224, -10.074], [-4.721, 5.391, -10.099], [1.593, 5.12, -9.988], [-7.96, 5.152, -9.985], [-4.763, 8.438, -9.909], [0.013, 2.573, -9.258], [-3.236, 2.588, -9.251], [-3.095, 5.845, -9.198], [-0.024, 5.825, -9.17], [-3.142, 7.806, -9.199], [-6.393, 7.802, -9.179], [-6.348, 5.852, -9.178], [0.005, 0.64, -9.135], [-3.193, 3.231, -7.408], [-0.017, 3.224, -7.39], [-3.162, 5.188, -7.359], [-0.014, 5.176, -7.341], [-6.352, 5.186, -7.335], [-3.151, 8.429, -7.342], [-6.38, 8.426, -7.313], [-6.372, 10.372, -7.304], [-4.756, 5.835, -6.444], [-7.955, 5.83, -6.429], [1.584, 5.828, -6.43], [-1.589, 5.83, -6.423], [-1.599, 2.586, -6.46], [-7.983, 7.788, -6.44], [-4.767, 7.792, -6.44], [-1.577, 7.785, -6.43], [-1.594, 5.188, -4.59], [-1.598, 3.232, -4.614], [1.591, 5.192, -4.591], [1.588, 3.237, -4.598], [-4.778, 5.197, -4.598], [-4.776, 3.241, -4.598], [-7.968, 5.191, -4.59], [-4.778, 8.43, -4.596], [-3.188, 2.599, -3.682], [0.0, 5.836, -3.682], [0.0, 2.599, -3.682], [0.0, 0.642, -3.682], [-3.188, 7.792, -3.682], [-3.188, 5.836, -3.682], [-6.377, 7.792, -3.682], [-6.377, 5.836, -3.682], [0.0, 5.196, -1.841], [0.0, 3.239, -1.841], [0.0, 0.002, -1.841], [-6.377, 8.433, -1.841], [-3.188, 5.196, -1.841], [-3.188, 3.239, -1.841], [-6.377, 5.196, -1.841], [-3.188, 8.433, -1.841], [-1.594, 2.599, -0.92], [1.594, 5.836, -0.92], [1.594, 2.599, -0.92], [-7.971, 5.836, -0.92], [-4.783, 2.599, -0.92], [-1.594, 5.836, -0.92], [-4.783, 7.792, -0.92], [-4.783, 5.836, -0.92], [1.594, 5.196, 0.92], [1.594, 3.239, 0.92], [-7.971, 5.196, 0.92], [-4.783, 8.433, 0.92], [-1.594, 5.196, 0.92], [-1.594, 3.239, 0.92], [-4.783, 5.196, 0.92], [-4.783, 3.239, 0.92], [0.0, 2.599, 1.841], [0.0, 0.642, 1.841], [-6.377, 7.792, 1.841], [-6.377, 5.836, 1.841], [-3.188, 2.599, 1.841], [0.0, 5.836, 1.841], [-3.188, 7.792, 1.841], [-3.188, 5.836, 1.841], [0.0, 0.002, 3.682], [-6.377, 8.433, 3.682], [-6.377, 5.196, 3.682], [-3.188, 8.433, 3.682], [0.0, 5.196, 3.682], [0.0, 3.239, 3.682], [-3.188, 5.196, 3.682], [-3.188, 3.239, 3.682], [1.599, 2.6, 4.599], [-7.964, 5.837, 4.599], [-4.782, 7.785, 4.59], [-4.786, 5.829, 4.615], [-1.591, 2.594, 4.591], [1.599, 5.833, 4.598], [-4.785, 2.595, 4.592], [-1.6, 5.834, 4.599], [-7.951, 5.188, 6.432], [1.613, 5.195, 6.441], [-1.604, 5.191, 6.442], [-4.775, 8.426, 6.424], [-4.786, 5.182, 6.462], [-4.79, 3.23, 6.432], [-1.576, 3.232, 6.431], [1.624, 3.237, 6.445], [0.0, 5.828, 7.315], [-3.181, 2.581, 7.307], [0.04, 0.637, 7.345], [0.028, 2.588, 7.336], [-3.199, 7.773, 7.344], [-6.347, 7.785, 7.362], [-3.204, 5.82, 7.393], [-6.379, 5.828, 7.412], [-3.18, 3.235, 9.14], [-0.009, 5.204, 9.181], [0.034, 3.253, 9.179], [-6.325, 10.402, 9.203], [-3.208, 8.42, 9.175], [-6.278, 8.44, 9.202], [-6.418, 5.183, 9.256], [-3.172, 5.169, 9.261], [1.62, 5.84, 9.915], [-1.577, 2.554, 9.987], [-1.592, 7.715, 9.993], [1.66, 2.788, 10.098], [-1.574, 5.819, 10.075], [-4.819, 5.761, 10.239], [-8.006, 5.925, 10.249], [-4.733, 7.785, 10.272], [-5.028, 5.11, 11.922], [-8.398, 6.476, 12.063], [-1.323, 0.97, 12.068], [-7.558, 4.28, 12.108], [-0.881, 5.275, 12.317], [-4.505, 2.864, 12.368], [-2.091, 3.224, 12.404], [-7.188, 8.645, 12.468], [-3.839, 7.002, 12.784], [-6.424, 6.288, 13.592], [-0.052, 2.905, 13.679], [-3.239, 4.677, 13.857], [1.08, 4.909, 14.036], [-5.237, 8.323, 14.136], [-1.861, 6.513, 14.202], [-9.173, 5.43, 14.302], [-2.694, 2.017, 14.475], [-5.909, 3.802, 14.645], [-4.428, 6.306, 15.749], [-1.193, 4.473, 15.804], [-7.519, 7.955, 15.655], [-6.821, 5.671, 15.986], [-3.658, 3.915, 16.067], [-0.364, 2.14, 15.969], [-4.939, 8.968, 16.415], [-1.663, 7.146, 16.467], [1.537, 5.436, 16.391], [-5.659, 4.23, 17.823], [-2.429, 2.489, 17.965], [-8.791, 5.939, 18.025], [-3.73, 7.403, 17.925], [-0.513, 5.634, 17.961], [-6.872, 9.095, 17.947], [-6.11, 6.87, 17.968], [-2.982, 5.162, 17.971], [0.288, 3.393, 17.911], [-4.826, 8.896, 19.513], [-1.729, 7.25, 19.448], [1.512, 5.426, 19.417], [-6.74, 5.616, 19.922], [-3.628, 3.944, 19.931], [-0.453, 2.183, 19.822], [-4.328, 6.249, 20.252], [-1.228, 4.567, 20.11], [-7.533, 7.958, 20.121]]}}], "notes_on_the_results": {"notes": ["the search could add or remove atoms at the chemical potentials given, as if from a reservoir, and the interface energy includes what that gained; had the two crystals been their only source, with pure elements left over, the same cells would give 1.90 J/m², or less if those elements reacted in turn"]}, "run_times": ["structure search with the learned potential PET-MAD, 3 runs (191 to 193 atoms): 829 to 1,359 s each on 16 vCPUs (AMD EPYC).", "r²SCAN relaxation in our DFT code, 3 runs (191 to 193 atoms): 238 to 441 s each on 16 vCPUs (AMD EPYC).", "r²SCAN single point in our DFT code (191 atoms): 2,069 s on 16 vCPUs (AMD EPYC).", "r²SCAN single point in our DFT code, 2 runs (191 to 193 atoms): 263 to 366 s each on 16 vCPUs (AMD EPYC, Intel Xeon)."]}